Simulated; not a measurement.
{"film": "Ru", "face": "Ru(10-11)", "precursor": "Ru(CH2CHCHCH2)(PhEt)", "co_reactants": ["O2", "H2"], "abbreviations": {"PhEt": "ethylbenzene, C8H10"}, "about": "A calculated cycle of thermal atomic layer deposition (ALD), in growth on one face of the film itself, so it says nothing of nucleation on another material. Its values are calculated, and use a measurement only where they say so. The precursor and the process may never have been tried, and volatility wasn't calculated. * marks an adsorbed species, (g) a gas and (s) a solid. Formulas show which atoms are joined, and no multiple bonds.", "caveat": "In rev-vdW-DF2's tests of this slab with Cl, CO and an adatom, a finer k-mesh than the energies' moved an energy of adsorption by up to 0.02 eV (1.0%), a wider cell (where the site was the same) by 0.008 eV (0.4%), and more held layers by 0.09 eV (4.8%), where the percentages are of those energies' mean size.", "series": ["Thermal ALD on Ru(10-11) with O2 and then H2, in which the metal's precursor changes", "Thermal ALD on Ru(10-11) from Ru(CH2CHCHCH2)(PhEt), in which the co-reactant changes", "Thermal ALD from Ru(CH2CHCHCH2)(PhEt) and O2 and then H2, in which the film or its face changes"], "conditions": "Ru(CH2CHCHCH2)(PhEt) at 10 Pa for 2 s, then O2 at 100 Pa for 10 s, then H2 at 100 Pa for 10 s, each followed by 5 s in vacuum.", "method": {"slab": "The slab was cut from the crystal at rev-vdW-DF2's lattice (a = 2.711, c = 4.276 Å), and is 6.5 Å thick, with its lowest 50% of atoms held. In rev-vdW-DF2 its surface energy is 10% above that of the lowest face that was tried, (0001).", "dft": "Plane-wave PAW DFT in our DFT code. Each adsorbed fragment and each step was calculated alone on a slab about 11 to 14 Å wide. Learned potentials proposed poses and paths, and rev-vdW-DF2 gave the structures and the adsorbates' harmonic vibrations. r²SCAN+rVV10, optB88-vdW and RPBE are single points on those. optB88-vdW is close kin to rev-vdW-DF2, so their agreement shows little. RPBE has no dispersion, and can leave a molecule unbound on those structures, which acts as a false barrier to its landing, so its kinetics means little for bulky precursors.", "network": "The steps were listed by rule: the loss of each ligand, the scissions of small fragments, chosen transfers of H and of ligands, and the ways to volatile products. A step outside that list may be faster. A metal complex or silane that any of our cycles doses is taken only in the pose in which it lands, even where a step makes it on the face. Some have a form that is lower by 0.2 to about 2 eV, so such a step can be far too slow. A larger ligand breaks down only by the one or two routes that a rough search with the learned potential PET-MAD found easiest, and takes H in one order. That choice matters: for one Ru precursor, adding other cycles' carbon fragments cut the growth 7 to 600 times, and the precursor's own deposition thousands of times.", "rates": "Harmonic transition-state theory, on the adsorbates' own modes less a saddle's lowest, with those under 50 cm⁻¹ raised to that, and ideal gases with their full entropy. There's no tunnelling, and equivalent paths count once. Diffusion and a molecule's landing in its adsorbed state are assumed to have no barrier. An atom joins or leaves a solid, with no barrier, as a bare adatom. On a flat face a lone one usually lies well above the solid, so the last ligand may leave more easily at a real step or island. A metal atom can also do so with one of the face's O, as at a kink, and in a further run with one halogen. Either can give etching, which may or may not be real. Where DFT's layers of a compound film's own elements, or of Al or Zn, gather into islands, atoms also pass straight between those and the solids, which can speed etching as well as growth, though a step's values are a lone adatom's. Other atoms first have to leave theirs.", "simulation": "Our own mean-field rate equations, with 15 sites a nm² and nothing fitted to measurements, ran from the clean face for up to 100 cycles. Residues can go on building up for thousands, so even a growth that isn't marked as still changing may later fall, or stop. By-products never return, one with a metal, Si or B but no C or H leaves no faster than its vapour pressure in that functional allows (where it isn't also a reactant, and the calculated solids and 100 Pa of O2 can make it up; RPBE's is often many powers of ten above the others', and can give false etching), and the face keeps its structure. In a cycle, residues stay on top and block the face, and a solid that their chemical potentials favour is only noted. The precursor was also run by itself, on the steps that all its cycles on this face share, and once more with its metal's carbides, nitrides, oxides and phosphides free to grow and one atomic layer of the film within reach. Any carbon of its own can also become graphite, with no barrier, in a third such run, and in no other. In those three its own O, and its N except on a nitride, are crowded as its other fragments are. No other solid has a surface of its own, so the model can miss the growth of an oxide that ends a real window. The cycles ended sooner only where they repeated exactly, or were very slow to integrate. Any others are marked as still changing if their deposit varied by over 5% plus 0.005 atoms a nm² in the last 30, unless they swing. A swing's mean can depend on the time steps. Bare foreign adatoms that are under 1e-20 a site name no solid, unless the face also holds islands of them, or bare carbon chains.", "crowding": "A fragment's binding weakens as in DFT's layers of it, or of one with the same two or more atoms other than H, and steeply beyond the densest, which a small cell can make too sharp for a large ligand. Any other, and NH3, is raised by the layer's spreading pressure times its van der Waals footprint, and if it's volatile by at most its binding. Any attraction in DFT's layers is left out, unless single atoms gather into islands. A gas with a calculated vapour pressure counts as volatile above 1e-4 Pa, a sharp switch that can itself start or stop the growth. Only this cycle's own layers lend their curves, so another cycle on this face may crowd the same fragment differently. A molecule that may lie on top of the layer takes almost no room, so one that evaporates slowly can pile up past a layer. A metal complex's saddle is raised as its reactants are, and any other by the mean of its two sides. There are no hydrogen bonds between unlike species, so NH3 and H2O are hindered too much. In 5678 of our rev-vdW-DF2 calculations of a fragment or a saddle in a layer of another, made after this rule was chosen, the mean rise was 0.52 eV, and 0.80 eV by this rule, whose mean error was 0.50 eV (77% of the rises' mean size). 40% of those layers were of O, CO, Cl or F, and 75% on pure metals. A full layer can jam, since a step's products need their whole size in it, which can give a false lack of growth. Growth can be very sensitive to those sizes: making one residue 7% smaller cut one cycle's a hundredfold, and giving fragments that differ only in H their own sizes, in place of one, moved some onsets by over 200 K, in several functionals alike. The model also assumes that H crowds only H, that bare metal atoms crowd only each other, that a co-reactant's own O, N, halogen, Si, B, Al or Zn species crowd only each other (but for O beside a halide or oxide precursor), and that all the rest crowd each other. In DFT's layers those groups do crowd each other. The assumption stands in for a real layer's defects and for reactions on top of it, so the groups' amounts can add up to more than a real face holds. One further run has a single group. Where a layer was calculated in two cells, and its lone fragment binds more strongly in the wider one than in the narrower, that gain is left out, as is any smaller repulsion. Here an adsorbed metal atom with two or more O and nothing else is crowded as those O are, since by its footprint it would take the place of a layer of O. DFT's few cells of such oxides among O crowd them less than that, so their escape may be underestimated."}, "checks_against_measurements": ["This model missed our pass mark against published processes (70% of each outcome right, and temperatures within 50 K, better than guessing their median and 75% in order). So did an earlier version, whose cases guided its changes. It ran at its own doses, on flat faces, and is fitted to no case, but wasn't built blind to any. Growth counted, self-limited or not, at any temperature that the paper tried, unless one foreign solid stayed favoured. The figures are rev-vdW-DF2's. Its new cases are too few for a pass. Of 6 processes that grew the metal, it grew it in 3, but all of those are just old cases with one more dose. In 6 that grew an oxide or a nitride, it grew no metal, but nothing else either. For 7 precursors, its temperatures of decomposition were a mean 219 K from the published ones (42% of the absolute temperature; +162 K with its sign), or 120 K (23%; +40 K) if their carbon can become graphite, against 85 K for guessing their median. Many of the published ones are only upper bounds, and one is disputed. On the old cases, which are no test of the changes, it grew the metal in 19 of the 24 that did (RPBE in 4, and rev-vdW-DF2 in 2 if every adsorbate crowds every other), and wrongly in 3 of the 11 that didn't. It was off by 78 K (16%; +58 K) in 18 lowest reported temperatures of growth, against 47 K for guessing, and by 267 K (50%; +255 K) in 8 of decomposition, or 126 K (24%; +37 K) with graphite, against 86 K. Temperatures outside 50 to 650 °C count as those ends, and without graphite 9 of the 15 precursors didn't decompose below 650 °C. Most of the processes that grew the metal burn the ligands of Ru, Rh or Ir, and none confirms the model's growth from a chloride, or of a silicide or an aluminide.", "The model also missed our pass mark on published processes for Co, Cu, Ni, Pt, W and four nitrides, with no silicide or aluminide among them. They were listed beforehand, but the model was then changed after runs on closely related cycles, and a few weren't calculated. In rev-vdW-DF2 it grew the metal in 13 of 15 that did (7 if every adsorbate crowds every other, and 4 in RPBE), though two of those were only a Cu precursor's own decomposition. The count stayed at 13 until more of nitrogen's steps were added, which made it 14, but that came after these results had been seen, so the gain is no test. It grew the metal in just 2 of 12 more that had been set aside as poorer tests. It grew a conducting nitride in 2 of 10 that did, and only from 450 °C. Of 28 that gave an oxide, another nitride or nothing, it wrongly grew the conductor in 11 (4 with that crowding), and nothing in 14. With O₂ or O₃ as the only co-reactant, all 12 processes of Co, Cu, Ni and W really gave oxides, but it gave the metal in 7. It was off by a mean 122 K (23% of the absolute temperature; +89 K with its sign) in 11 lowest reported temperatures of growth, most of all on the nitrides, against 79 K for guessing their median. In 11 temperatures of decomposition, many only bounds and none on Cu or Ni, it was off by 264 K (51%; +264 K), or 135 K (26%; +84 K) with graphite, against 66 K. Those figures count as 650 °C the 2 that didn't grow below that, and the 7 that didn't decompose (1 with graphite).", "Against the tabulated enthalpies of 26 whole reactions of 12 precursors (halides, carbonyls and RuO₄), for each molecule of precursor, the mean absolute error was 1.57 eV (47% of the mean size) in rev-vdW-DF2, 1.59 (47%) in r²SCAN+rVV10, 1.94 (57%) in optB88-vdW and 1.76 (52%) in RPBE. Every one was too far uphill in every method, so the methods' spread doesn't show this error. VASP repeated three of them in all but RPBE, and was a further 0.05 to 0.36 eV uphill (2% to 13% of the error). In rev-vdW-DF2, 93 differences between them of over 0.3 eV (5.1 on average) were 15% off, and 95% had the right sign. So rev-vdW-DF2 missed our pass mark (0.5 eV and 15%). For 3 that burn two precursors' ligands, the mean absolute error was 5.53 eV (8.9% of the mean size) in rev-vdW-DF2, 4.46 (7.1%) in r²SCAN+rVV10, 5.67 (9.1%) in optB88-vdW and 4.88 (7.8%) in RPBE. So rev-vdW-DF2 missed our pass mark (the same).", "Against 15 barriers of small molecules on Ru, Rh, Ir and NiAl, derived from measurements (three are those of functionals that match molecular beams, one of them RPBE), the mean absolute error was 0.41 eV (46% of the mean size) in rev-vdW-DF2, 0.50 (55%) in r²SCAN+rVV10, 0.35 (39%) in optB88-vdW and 0.16 (18%) in RPBE. On average rev-vdW-DF2 put the 7 from the gas 0.56 eV (77%) too low, the 5 splittings on the surface 0.29 eV (31%) too low and the 3 recombinations 0.28 eV (22%) too high. In rev-vdW-DF2, 29 differences between them of over 0.2 eV (0.87 on average) were 58% off, and 86% had the right sign. So rev-vdW-DF2 missed our pass mark (0.2 eV and 25%, with differences under 50% off and 85% right in sign). RPBE met it. Trends between faces are barely tested. No measured case had a halogen, a precursor or a large ligand, or was on Mo or a silicide.", "Against 9 binding energies of H, O and small molecules on Ru, Rh and Ir, derived from measurements, the mean absolute error was 0.33 eV (29% of the mean size) in rev-vdW-DF2, 0.49 (43%) in r²SCAN+rVV10, 0.33 (29%) in optB88-vdW and 0.29 (25%) in RPBE. In rev-vdW-DF2, all of them were too strong. RPBE's error is mostly that of NH₃ and two alkanes, which it binds too weakly or not at all. In rev-vdW-DF2, 7 differences between them of over 0.2 eV (0.61 on average) were 25% off, and 100% had the right sign. So rev-vdW-DF2 missed our pass mark (0.2 eV and 25%, with differences under 50% off and 85% right in sign). Trends between faces are barely tested. No measured case had a halogen, a precursor or a large ligand, or was on Mo or a compound."], "this_network": {"fragments": 116, "steps": {"with a saddle": 197, "with no saddle on their lowest proposed path": 3, "with an estimated top": 2}, "layers": 12}, "how_steps_are_given": "All are for the bare face, and count from reactants that lie apart, so crowding changes them. A rate is the constant times each reactant's coverage, and a landing's is for one site at its dose's pressure. The bonds and the prefactor are rev-vdW-DF2's, and the prefactor goes with the electronic barrier at 300 °C. The lists of fastest steps rank only scissions, chosen transfers and desorption, and not additions or most other reverse steps, which may be faster.", "cycle": {"simulation": "rev-vdW-DF2's at 275 °C", "outcome": "self-limited growth", "its last cycle's balance for each Ru atom, to two figures, without traces but with side reactions, which an endless supply of gas can make huge": "Ru(CH2CHCHCH2)(PhEt)(g) + 0.6 H2(g) + 15 O2(g) → Ru(s) + 0.16 cyclo[C(CHCH2)CHCHCHCHCH](g) + 11 CO2(g) + 0.07 CO(g) + 8 H2O(g)", "route": "One closed route along that cycle's net flows, for one unit of Ru. Others run beside it, so its net reaction needn't be the balance. On balance this route takes up no H2.", "net": {"reaction": "Ru(CH2CHCHCH2)(PhEt)(g) + 16 O2(g) → Ru(s) + 12 CO2(g) + 8 H2O(g)", "electronic energy, and free energy at 200, 300 and 400 °C with each gas at 1 bar, in eV": {"rev-vdW-DF2": [-66.89, -68.23, -68.59, -68.97], "r²SCAN+rVV10": [-66.2, -67.54, -67.9, -68.28], "optB88-vdW": [-66.88, -68.22, -68.59, -68.96], "RPBE": [-65.94, -67.28, -67.64, -68.01]}, "agreement": "The functionals agree on the sign at 300 °C, where they differ by up to 0.95 eV, or 1% of its mean size.", "by_other_methods": {"about": "Enthalpy at 298 K, partly from measurement. The gases and the solid's free atoms are in each method, in Gaussians, with rev-vdW-DF2's vibrations. The atoms condense by their elements' measured enthalpies of sublimation (CRC Handbook, 2000), and a compound forms from its elements in rev-vdW-DF2. It has no spin–orbit coupling, whose lowering of a heavy atom would put deposition further downhill. No rate or simulation uses it. Against the tabulated enthalpies of 12 reductions of gaseous halides and oxides by H₂, the mean absolute error was 0.46 eV (20% of the mean size) in ωB97M-V, 0.55 (23%) in ωB97M(2) and 0.35 (15%) in CCSD(T). So ωB97M-V missed our pass mark (0.5 eV and 15%). On the 26 reactions by which the slabs' methods were checked, the mean absolute error was 0.72 eV (21% of the mean size) in ωB97M-V, 0.85 (25%) in ωB97M(2) and 0.32 (9.4%) in CCSD(T). On the 3 that burn ligands, the mean absolute error was 1.68 eV (2.7% of the mean size) in ωB97M-V, 1.68 (2.7%) in ωB97M(2) and 0.32 (2.1%) in CCSD(T) (on the 1 that gave a value). No scored case had Rh or Ir.", "enthalpy_at_25_°C_eV": {"CCSD(T)": -70.71, "ωB97M-V": -69.92, "ωB97M(2)": -69.38}}}, "doses": [{"dose": "Ru(CH2CHCHCH2)(PhEt)", "sum": "Ru(CH2CHCHCH2)(PhEt)(g) → Ru(s) + CCHC(C)CHC* + 2 CCHC* + 6 H2(g)", "steps": [{"step": "Ru(CH2CHCHCH2)(PhEt)(g) → Ru(CH2CHCHCH2)(PhEt)*", "rev-vdW-DF2": [-5.04, 0.0, 3.7, 3.7, 3.6], "r²SCAN+rVV10": [-5.69, 0.0, 3.7, 3.7, 3.6], "optB88-vdW": [-4.84, 0.0, 3.7, 3.7, 3.6], "RPBE": [-1.96, 0.0, 3.7, 3.7, 3.6]}, {"step": "Ru(CH2CHCHCH2)(PhEt)* → Ru(CH2CHCHCH2)* + PhEt*", "rev-vdW-DF2": [-0.35, 0.12, 11.3, 11.5, 11.6], "r²SCAN+rVV10": [-0.39, 0.07, 11.9, 12.0, 12.0], "optB88-vdW": [-0.35, 0.18, 10.7, 11.0, 11.2], "RPBE": [-0.36, 0.3, 9.4, 9.9, 10.3], "bonds_at_the_saddle": "Ru–C 2.57 Å", "log10_prefactor": 12.6}, {"step": "PhEt* → cyclo[C(CHCH3)CHCHCHCHCH]* + H*", "rev-vdW-DF2": [-0.63, 0.11, 12.7, 12.8, 12.8], "r²SCAN+rVV10": [-0.69, 0.09, 12.9, 13.0, 13.0], "optB88-vdW": [-0.63, 0.17, 12.0, 12.2, 12.4], "RPBE": [-0.51, 0.22, 11.6, 11.8, 12.0], "bonds_at_the_saddle": "C–H 1.44 Å", "log10_prefactor": 13.7}, {"step": "cyclo[C(CHCH3)CHCHCHCHCH]* → cyclo[C(CHCH2)CHCHCHCHCH]* + H*", "rev-vdW-DF2": [-0.55, 0.36, 10.5, 10.9, 11.2], "r²SCAN+rVV10": [-0.67, 0.34, 10.7, 11.0, 11.3], "optB88-vdW": [-0.42, 0.51, 8.9, 9.6, 10.1], "RPBE": [-0.34, 0.54, 8.6, 9.4, 9.9], "bonds_at_the_saddle": "C–H 1.44 Å", "log10_prefactor": 14.1}, {"step": "cyclo[C(CHCH2)CHCHCHCHCH]* → cyclo[C(CHCH)CHCHCHCHCH]* + H*", "rev-vdW-DF2": [-0.22, 0.42, 9.8, 10.4, 10.8], "r²SCAN+rVV10": [-0.27, 0.43, 9.7, 10.3, 10.7], "optB88-vdW": [-0.16, 0.46, 9.3, 10.0, 10.5], "RPBE": [-0.16, 0.47, 9.3, 10.0, 10.4], "bonds_at_the_saddle": "C–H 1.63 Å", "log10_prefactor": 14.1}, {"step": "cyclo[C(CHCH)CHCHCHCHCH]* → cyclo[C(CHC)CHCHCHCHCH]* + H*", "rev-vdW-DF2": [-0.43, 0.38, 10.2, 10.7, 11.1], "r²SCAN+rVV10": [-0.52, 0.37, 10.3, 10.8, 11.2], "optB88-vdW": [-0.27, 0.48, 9.1, 9.8, 10.3], "RPBE": [-0.34, 0.47, 9.2, 9.9, 10.4], "bonds_at_the_saddle": "C–H 1.57 Å", "log10_prefactor": 14.0}, {"step": "cyclo[C(CHC)CHCHCHCHCH]* → cyclo[C(CHC)CHCCHCHCH]* + H*", "rev-vdW-DF2": [0.23, 0.83, 6.1, 7.4, 8.2], "r²SCAN+rVV10": [0.18, 0.85, 5.9, 7.2, 8.1], "optB88-vdW": [0.36, 0.96, 4.8, 6.3, 7.3], "RPBE": [0.39, 1.01, 4.3, 5.8, 6.9], "bonds_at_the_saddle": "C–H 1.64 Å", "log10_prefactor": 14.7}, {"step": "cyclo[C(CHC)CHCCHCHCH]* → cyclo[C(CHC)CCCHCHCH]* + H*", "rev-vdW-DF2": [-0.19, 0.62, 7.6, 8.6, 9.3], "r²SCAN+rVV10": [-0.26, 0.63, 7.5, 8.5, 9.3], "optB88-vdW": [-0.15, 0.65, 7.3, 8.4, 9.1], "RPBE": [-0.17, 0.65, 7.3, 8.4, 9.1], "bonds_at_the_saddle": "C–H 1.53 Å", "log10_prefactor": 14.1}, {"step": "cyclo[C(CHC)CCCHCHCH]* → CCHCHCHC(C)CHC*", "rev-vdW-DF2": [-0.38, 1.23, 0.9, 3.1, 4.7], "r²SCAN+rVV10": [-0.47, 1.34, -0.3, 2.2, 3.9], "optB88-vdW": [-0.25, 1.09, 2.3, 4.3, 5.7], "RPBE": [-0.36, 0.73, 6.2, 7.5, 8.5], "bonds_at_the_saddle": "C–C 2.37 Å", "log10_prefactor": 13.9}, {"step": "CCHCHCHC(C)CHC* → CCHC(C)CHCCHC* + H*", "rev-vdW-DF2": [-0.43, 0.83, 5.9, 7.2, 8.1], "r²SCAN+rVV10": [-0.49, 0.88, 5.4, 6.8, 7.8], "optB88-vdW": [-0.35, 0.95, 4.6, 6.1, 7.2], "RPBE": [-0.38, 0.92, 4.9, 6.4, 7.5], "bonds_at_the_saddle": "C–H 1.53 Å", "log10_prefactor": 14.5}, {"step": "CCHC(C)CHCCHC* → CCHC(C)CHC* + CHC*", "rev-vdW-DF2": [-0.15, 0.94, 4.0, 5.7, 6.9], "r²SCAN+rVV10": [-0.25, 0.93, 4.1, 5.7, 6.9], "optB88-vdW": [-0.07, 1.0, 3.3, 5.1, 6.4], "RPBE": [-0.14, 1.03, 3.0, 4.9, 6.2], "bonds_at_the_saddle": "C–C 1.93 Å", "log10_prefactor": 13.9}, {"step": "Ru(CH2CHCHCH2)* → Ru(CH2CHCHCH)* + H*", "rev-vdW-DF2": [-0.37, 0.3, 11.0, 11.3, 11.5], "r²SCAN+rVV10": [-0.49, 0.25, 11.5, 11.7, 11.9], "optB88-vdW": [-0.19, 0.47, 9.2, 9.8, 10.2], "RPBE": [-0.26, 0.42, 9.8, 10.3, 10.6], "bonds_at_the_saddle": "C–H 1.52 Å", "log10_prefactor": 14.0}, {"step": "Ru(CH2CHCHCH)* → Ru* + CH2CHCHCH*", "rev-vdW-DF2": [-0.13, 0.71, 5.4, 6.7, 7.6], "r²SCAN+rVV10": [-0.1, 0.78, 4.7, 6.1, 7.1], "optB88-vdW": [-0.13, 0.72, 5.3, 6.6, 7.5], "RPBE": [0.06, 0.94, 3.0, 4.7, 5.9], "bonds_at_the_saddle": "Ru–C 2.93 Å", "log10_prefactor": 12.9}, {"step": "CH2CHCHCH* → CH2CHCHC* + H*", "rev-vdW-DF2": [-0.67, 0.22, 11.6, 11.8, 12.0], "r²SCAN+rVV10": [-0.75, 0.22, 11.6, 11.9, 12.0], "optB88-vdW": [-0.57, 0.26, 11.2, 11.5, 11.7], "RPBE": [-0.61, 0.24, 11.4, 11.7, 11.9], "bonds_at_the_saddle": "C–H 1.59 Å", "log10_prefactor": 13.8}, {"step": "CH2CHCHC* → CHCHCHC* + H*", "rev-vdW-DF2": [-0.44, 0.37, 10.1, 10.7, 11.1], "r²SCAN+rVV10": [-0.5, 0.4, 9.8, 10.4, 10.9], "optB88-vdW": [-0.34, 0.41, 9.7, 10.3, 10.8], "RPBE": [-0.35, 0.39, 9.9, 10.5, 10.9], "bonds_at_the_saddle": "C–H 1.65 Å", "log10_prefactor": 13.9}, {"step": "CHCHCHC* → CCHCHC* + H*", "rev-vdW-DF2": [-0.44, 0.45, 9.6, 10.3, 10.8], "r²SCAN+rVV10": [-0.53, 0.48, 9.3, 10.1, 10.6], "optB88-vdW": [-0.38, 0.47, 9.4, 10.1, 10.6], "RPBE": [-0.38, 0.45, 9.7, 10.3, 10.8], "bonds_at_the_saddle": "C–H 1.65 Å", "log10_prefactor": 14.3}, {"step": "CCHCHC* → 2 CHC*", "rev-vdW-DF2": [0.2, 1.47, -1.1, 1.5, 3.4], "r²SCAN+rVV10": [0.11, 1.52, -1.6, 1.1, 3.0], "optB88-vdW": [0.28, 1.5, -1.4, 1.2, 3.1], "RPBE": [0.21, 1.53, -1.7, 1.0, 2.9], "bonds_at_the_saddle": "C–C 2.02 Å", "log10_prefactor": 14.5}, {"step": "CHC* → CH* + C*", "rev-vdW-DF2": [-1.05, 0.52, 7.7, 8.6, 9.2], "r²SCAN+rVV10": [-1.2, 0.52, 7.7, 8.6, 9.2], "optB88-vdW": [-0.97, 0.58, 7.0, 8.1, 8.8], "RPBE": [-0.96, 0.55, 7.3, 8.3, 9.0], "bonds_at_the_saddle": "C–C 1.92 Å", "log10_prefactor": 13.2}, {"step": "CH* → C* + H*", "rev-vdW-DF2": [-0.12, 0.9, 5.1, 6.6, 7.6], "r²SCAN+rVV10": [-0.23, 0.88, 5.3, 6.8, 7.8], "optB88-vdW": [-0.03, 1.01, 4.0, 5.7, 6.8], "RPBE": [-0.03, 0.97, 4.4, 6.0, 7.1], "bonds_at_the_saddle": "C–H 1.47 Å", "log10_prefactor": 14.5}, {"step": "CHC* + C* → CCHC*", "times": "2", "rev-vdW-DF2": [0.81, 1.11, 1.0, 3.1, 4.5], "r²SCAN+rVV10": [0.95, 1.25, -0.5, 1.8, 3.5], "optB88-vdW": [0.78, 1.1, 1.1, 3.2, 4.6], "RPBE": [0.77, 1.09, 1.3, 3.3, 4.7], "bonds_at_the_saddle": "C–C 1.91 Å", "log10_prefactor": 12.8}, {"step": "2 H* → H2*, with no saddle by assumption", "times": "6", "note": "Many starts of H2* fell apart as they relaxed on the learned potential PET-MAD, so the simulation lets it split and rejoin with no saddle, beside any path that has one. DFT didn't test that.", "reaction_energy_eV": {"rev-vdW-DF2": 0.81, "r²SCAN+rVV10": 0.92, "optB88-vdW": 0.74, "RPBE": 0.74}}, {"step": "H2* → H2(g)", "times": "6", "rev-vdW-DF2": [0.53, 0.53, 9.0, 9.9, 10.5], "r²SCAN+rVV10": [0.68, 0.68, 7.4, 8.6, 9.4], "optB88-vdW": [0.47, 0.47, 9.6, 10.4, 10.9], "RPBE": [0.32, 0.32, 11.3, 11.8, 12.1], "log10_prefactor": 14.6}, {"step": "Ru* → Ru(s)", "reaction_energy_eV": {"rev-vdW-DF2": -0.82, "r²SCAN+rVV10": -0.86, "optB88-vdW": -0.75, "RPBE": -0.7}}]}, {"dose": "O2", "sum": "CCHC(C)CHC* + 2 CCHC* + 16 O2(g) → 12 CO2(g) + 2 H2O(g) + 6 O*", "steps": [{"step": "CCHC* → CHC* + C*", "times": "2", "rev-vdW-DF2": [-0.81, 0.31, 10.1, 10.6, 11.0], "r²SCAN+rVV10": [-0.95, 0.3, 10.1, 10.7, 11.1], "optB88-vdW": [-0.78, 0.31, 10.0, 10.6, 11.0], "RPBE": [-0.77, 0.32, 10.0, 10.5, 10.9], "bonds_at_the_saddle": "C–C 1.91 Å", "log10_prefactor": 13.3}, {"step": "O2(g) → O2*", "times": "16", "rev-vdW-DF2": [-2.42, 0.0, 5.2, 5.1, 5.1], "r²SCAN+rVV10": [-2.37, 0.0, 5.2, 5.1, 5.1], "optB88-vdW": [-2.47, 0.0, 5.2, 5.1, 5.1], "RPBE": [-1.76, 0.0, 5.2, 5.1, 5.1]}, {"step": "O2* → 2 O*, with no saddle by assumption", "times": "16", "note": "Many starts of O2* fell apart as they relaxed on the learned potential PET-MAD, so the simulation lets it split and rejoin with no saddle, beside any path that has one. DFT didn't test that.", "reaction_energy_eV": {"rev-vdW-DF2": -3.86, "r²SCAN+rVV10": -4.11, "optB88-vdW": -3.81, "RPBE": -3.61}}, {"step": "CCHC(C)CHC* + O* → CCHC(C)CH(C)O*", "rev-vdW-DF2": [1.68, 1.92, -7.4, -3.8, -1.3], "r²SCAN+rVV10": [1.8, 2.1, -9.3, -5.4, -2.7], "optB88-vdW": [1.68, 1.91, -7.2, -3.7, -1.2], "RPBE": [1.71, 1.96, -7.8, -4.2, -1.6], "bonds_at_the_saddle": "C–O 1.86 Å", "log10_prefactor": 13.1}, {"step": "CCHC(C)CH(C)O* → CCHC(C)CHO* + C*", "rev-vdW-DF2": [-1.04, 0.5, 8.4, 9.3, 9.9], "r²SCAN+rVV10": [-1.2, 0.5, 8.4, 9.3, 9.9], "optB88-vdW": [-1.08, 0.47, 8.7, 9.5, 10.1], "RPBE": [-1.21, 0.44, 9.0, 9.8, 10.4], "bonds_at_the_saddle": "C–C 2.01 Å", "log10_prefactor": 13.7}, {"step": "CCHC(C)CHO* → CCHC(C)CO* + H*", "rev-vdW-DF2": [0.07, 0.78, 6.7, 7.9, 8.7], "r²SCAN+rVV10": [0.04, 0.79, 6.6, 7.8, 8.6], "optB88-vdW": [0.19, 0.91, 5.3, 6.8, 7.7], "RPBE": [0.06, 0.93, 5.1, 6.5, 7.6], "bonds_at_the_saddle": "C–H 1.60 Å", "log10_prefactor": 14.7}, {"step": "CCHC(C)CO* → CCHCC* + CO*", "rev-vdW-DF2": [-0.64, 0.56, 8.1, 9.1, 9.8], "r²SCAN+rVV10": [-0.75, 0.56, 8.0, 9.0, 9.7], "optB88-vdW": [-0.61, 0.51, 8.6, 9.5, 10.1], "RPBE": [-0.61, 0.52, 8.5, 9.4, 10.1], "bonds_at_the_saddle": "C–C 2.12 Å", "log10_prefactor": 14.0}, {"step": "CCHCC* + O* → CCHC(C)O*", "rev-vdW-DF2": [0.5, 1.64, -4.3, -1.3, 0.9], "r²SCAN+rVV10": [0.61, 1.81, -6.1, -2.7, -0.4], "optB88-vdW": [0.47, 1.64, -4.3, -1.2, 0.9], "RPBE": [0.21, 1.72, -5.1, -1.9, 0.3], "bonds_at_the_saddle": "C–O 2.01 Å", "log10_prefactor": 13.2}, {"step": "CCHC(C)O* → CCO* + CHC*", "rev-vdW-DF2": [-0.35, 0.76, 6.0, 7.4, 8.3], "r²SCAN+rVV10": [-0.42, 0.8, 5.6, 7.0, 8.0], "optB88-vdW": [-0.35, 0.75, 6.0, 7.4, 8.3], "RPBE": [-0.38, 0.81, 5.4, 6.9, 7.9], "bonds_at_the_saddle": "C–C 2.05 Å", "log10_prefactor": 14.0}, {"step": "CCO* → CO* + C*", "rev-vdW-DF2": [-0.98, 0.49, 8.1, 8.9, 9.5], "r²SCAN+rVV10": [-1.14, 0.44, 8.6, 9.3, 9.8], "optB88-vdW": [-0.84, 0.61, 6.8, 7.8, 8.6], "RPBE": [-0.78, 0.59, 7.0, 8.0, 8.7], "bonds_at_the_saddle": "C–C 1.67 Å", "log10_prefactor": 13.2}, {"step": "CHC* + O* → CHCO*", "times": "3", "rev-vdW-DF2": [0.94, 1.72, -5.5, -2.3, -0.1], "r²SCAN+rVV10": [0.98, 1.86, -7.0, -3.6, -1.1], "optB88-vdW": [0.91, 1.64, -4.6, -1.6, 0.6], "RPBE": [0.93, 1.72, -5.6, -2.4, -0.1], "bonds_at_the_saddle": "C–O 1.89 Å", "log10_prefactor": 12.8}, {"step": "CHCO* → CO* + CH*", "times": "3", "rev-vdW-DF2": [-1.21, 0.44, 8.9, 9.8, 10.3], "r²SCAN+rVV10": [-1.23, 0.53, 8.0, 9.0, 9.6], "optB88-vdW": [-1.2, 0.41, 9.2, 10.0, 10.5], "RPBE": [-1.37, 0.18, 11.7, 12.1, 12.3], "bonds_at_the_saddle": "C–C 1.73 Å", "log10_prefactor": 13.6}, {"step": "CH* + O* → HCO*", "times": "3", "rev-vdW-DF2": [1.33, 1.9, -7.3, -3.7, -1.2], "r²SCAN+rVV10": [1.44, 2.04, -8.8, -5.0, -2.3], "optB88-vdW": [1.26, 1.81, -6.4, -3.0, -0.6], "RPBE": [1.3, 1.89, -7.3, -3.7, -1.2], "bonds_at_the_saddle": "C–O 1.90 Å", "log10_prefactor": 12.9}, {"step": "HCO* → CO* + H*", "times": "3", "rev-vdW-DF2": [-0.67, 0.53, 9.0, 9.8, 10.4], "r²SCAN+rVV10": [-0.71, 0.48, 9.5, 10.3, 10.8], "optB88-vdW": [-0.6, 0.59, 8.3, 9.2, 9.9], "RPBE": [-0.81, 0.52, 9.1, 9.9, 10.5], "bonds_at_the_saddle": "C–H 1.49 Å", "log10_prefactor": 14.5}, {"step": "C* + O* → CO*", "times": "4", "rev-vdW-DF2": [0.78, 2.29, -10.9, -6.7, -3.7], "r²SCAN+rVV10": [0.95, 2.45, -12.6, -8.1, -4.9], "optB88-vdW": [0.69, 2.28, -10.8, -6.6, -3.6], "RPBE": [0.52, 2.25, -10.5, -6.4, -3.4], "bonds_at_the_saddle": "C–O 1.76 Å", "log10_prefactor": 13.4}, {"step": "CO* + O* → CO2*", "times": "12", "rev-vdW-DF2": [1.28, 1.52, -3.3, -0.5, 1.5], "r²SCAN+rVV10": [1.24, 1.58, -4.0, -1.0, 1.0], "optB88-vdW": [1.27, 1.46, -2.7, 0.1, 2.0], "RPBE": [1.4, 1.51, -3.2, -0.4, 1.6], "bonds_at_the_saddle": "C–O 1.68 Å", "log10_prefactor": 12.9}, {"step": "CO2* → CO2(g)", "times": "12", "rev-vdW-DF2": [0.86, 0.86, 7.4, 9.0, 10.1], "r²SCAN+rVV10": [1.14, 1.14, 4.4, 6.5, 8.0], "optB88-vdW": [0.79, 0.79, 8.1, 9.6, 10.6], "RPBE": [-0.15, 0.0, 13.0, 13.1, 13.1], "log10_prefactor": 16.5}, {"step": "H* + O* → OH*", "times": "4", "rev-vdW-DF2": [0.59, 1.33, -0.3, 2.1, 3.8], "r²SCAN+rVV10": [0.61, 1.43, -1.4, 1.2, 3.0], "optB88-vdW": [0.55, 1.32, -0.2, 2.1, 3.8], "RPBE": [0.6, 1.34, -0.4, 2.0, 3.7], "bonds_at_the_saddle": "O–H 1.35 Å", "log10_prefactor": 13.8}, {"step": "2 OH* → H2O* + O*", "times": "2", "rev-vdW-DF2": [0.23, 0.61, 6.4, 7.5, 8.3], "r²SCAN+rVV10": [0.36, 0.72, 5.2, 6.5, 7.4], "optB88-vdW": [0.21, 0.56, 6.9, 7.9, 8.6], "RPBE": [-0.07, 0.46, 8.0, 8.8, 9.4], "bonds_at_the_saddle": "O–H 1.05 Å, H–O 1.48 Å", "log10_prefactor": 12.8}, {"step": "H2O* → H2O(g)", "times": "2", "rev-vdW-DF2": [0.65, 0.65, 8.6, 9.6, 10.3], "r²SCAN+rVV10": [0.78, 0.78, 7.3, 8.5, 9.4], "optB88-vdW": [0.66, 0.66, 8.5, 9.6, 10.2], "RPBE": [0.26, 0.26, 12.8, 13.1, 13.1], "log10_prefactor": 15.4}]}, {"dose": "H2", "sum": "6 H2(g) + 6 O* → 6 H2O(g)", "steps": [{"step": "H2(g) → H2*", "times": "6", "rev-vdW-DF2": [-0.53, 0.0, 5.8, 5.7, 5.7], "r²SCAN+rVV10": [-0.68, 0.0, 5.8, 5.7, 5.7], "optB88-vdW": [-0.47, 0.0, 5.8, 5.7, 5.7], "RPBE": [-0.32, 0.0, 5.8, 5.7, 5.7]}, {"step": "H2* → 2 H*, with no saddle by assumption", "times": "6", "note": "Many starts of H2* fell apart as they relaxed on the learned potential PET-MAD, so the simulation lets it split and rejoin with no saddle, beside any path that has one. DFT didn't test that.", "reaction_energy_eV": {"rev-vdW-DF2": -0.81, "r²SCAN+rVV10": -0.92, "optB88-vdW": -0.74, "RPBE": -0.74}}, {"step": "H* + O* → OH*", "times": "12", "values": "as above"}, {"step": "2 OH* → H2O* + O*", "times": "6", "values": "as above"}, {"step": "H2O* → H2O(g)", "times": "6", "values": "as above"}]}]}, "competing_reactions": {"fastest_steps_of_each_reactant_and_ligand": {"Ru(CH2CHCHCH2)(PhEt)*": [{"step": "Ru(CH2CHCHCH2)(PhEt)* → Ru(PhEt)* + CH2CHCHCH2*", "rev-vdW-DF2": [-0.1, 0.12, 11.3, 11.6, 11.8], "r²SCAN+rVV10": [-0.11, 0.11, 11.4, 11.7, 11.9], "optB88-vdW": [-0.18, 0.1, 11.5, 11.7, 11.9], "RPBE": [-0.62, 0.12, 11.3, 11.6, 11.8], "bonds_at_the_saddle": "Ru–C 2.69 Å", "log10_prefactor": 12.7}, {"step": "Ru(CH2CHCHCH2)(PhEt)* → Ru(CH2CHCHCH2)* + PhEt*", "values": "as above"}, {"step": "Ru(CH2CHCHCH2)(PhEt)* → Ru(CH2CHCHCH)(PhEt)* + H*", "rev-vdW-DF2": [-0.06, 0.34, 10.6, 11.0, 11.3], "r²SCAN+rVV10": [-0.11, 0.34, 10.5, 11.0, 11.3], "optB88-vdW": [-0.01, 0.4, 9.9, 10.5, 10.9], "RPBE": [-0.01, 0.39, 10.0, 10.5, 10.9], "bonds_at_the_saddle": "C–H 1.64 Å", "log10_prefactor": 14.0}, {"step": "Ru(CH2CHCHCH2)(PhEt)* → Ru(CH2CHCHCH2)(PhEt)(g)", "rev-vdW-DF2": [5.04, 5.04, -36.2, -26.6, -19.9], "r²SCAN+rVV10": [5.69, 5.69, -43.1, -32.3, -24.8], "optB88-vdW": [4.84, 4.84, -34.0, -24.9, -18.5], "RPBE": [1.96, 1.96, -3.3, 0.5, 3.1], "log10_prefactor": 17.7}], "O2*": [{"step": "O2* → 2 O*", "note": "Its lowest proposed path had no saddle. Any further barrier is the height of a pose on that path over the lowest one.", "rev-vdW-DF2": [-3.86, 0.0, 13.0, 13.1, 13.1], "r²SCAN+rVV10": [-4.11, 0.0, 13.0, 13.1, 13.1], "optB88-vdW": [-3.81, 0.0, 13.0, 13.1, 13.1], "RPBE": [-3.61, 0.0, 13.0, 13.1, 13.1], "log10_prefactor": 13.1}, {"step": "O2* → O2(g)", "rev-vdW-DF2": [2.42, 2.42, -9.1, -4.7, -1.7], "r²SCAN+rVV10": [2.37, 2.37, -8.6, -4.3, -1.3], "optB88-vdW": [2.47, 2.47, -9.6, -5.1, -2.0], "RPBE": [1.76, 1.76, -2.1, 1.1, 3.3], "log10_prefactor": 16.6}], "H2*": [{"step": "H2* → 2 H*", "rev-vdW-DF2": [-0.81, 0.03, 13.0, 13.1, 13.1], "r²SCAN+rVV10": [-0.92, 0.02, 13.0, 13.1, 13.1], "optB88-vdW": [-0.74, 0.05, 12.9, 12.9, 12.9], "RPBE": [-0.74, 0.04, 13.0, 13.0, 13.0], "bonds_at_the_saddle": "H–H 1.07 Å", "log10_prefactor": 13.3}, {"step": "H2* → H2(g)", "values": "as above"}], "CH2CHCHCH2*": [{"step": "CH2CHCHCH2* → CH2CHCHCH* + H*", "rev-vdW-DF2": [-0.34, 0.3, 10.9, 11.4, 11.6], "r²SCAN+rVV10": [-0.4, 0.31, 10.9, 11.3, 11.6], "optB88-vdW": [-0.28, 0.35, 10.5, 11.0, 11.3], "RPBE": [-0.28, 0.35, 10.5, 11.0, 11.3], "bonds_at_the_saddle": "C–H 1.61 Å", "log10_prefactor": 14.0}, {"step": "CH2CHCHCH2* + O* → CH2CHCHCH* + OH*", "rev-vdW-DF2": [0.25, 1.34, 0.2, 2.5, 4.2], "r²SCAN+rVV10": [0.21, 1.45, -1.0, 1.5, 3.3], "optB88-vdW": [0.27, 1.32, 0.4, 2.7, 4.3], "RPBE": [0.32, 1.31, 0.5, 2.8, 4.4], "bonds_at_the_saddle": "C–H 1.37 Å, H–O 1.36 Å", "log10_prefactor": 14.3}, {"step": "CH2CHCHCH2* → CH2CHCHCH2(g)", "rev-vdW-DF2": [2.75, 2.75, -11.4, -6.2, -2.6], "r²SCAN+rVV10": [3.19, 3.19, -16.0, -10.0, -5.8], "optB88-vdW": [2.52, 2.52, -8.9, -4.1, -0.8], "RPBE": [1.27, 1.27, 4.4, 6.8, 8.5], "log10_prefactor": 18.0}], "PhEt*": [{"step": "PhEt* → cyclo[C(CHCH3)CHCHCHCHCH]* + H*", "values": "as above"}, {"step": "PhEt* + O* → cyclo[C(CHCH3)CHCHCHCHCH]* + OH*", "rev-vdW-DF2": [-0.04, 1.3, 0.7, 2.9, 4.5], "r²SCAN+rVV10": [-0.09, 1.34, 0.2, 2.5, 4.1], "optB88-vdW": [-0.08, 1.32, 0.4, 2.7, 4.3], "RPBE": [0.09, 1.43, -0.7, 1.7, 3.5], "bonds_at_the_saddle": "C–H 1.48 Å, H–O 1.28 Å", "log10_prefactor": 14.3}, {"step": "PhEt* → PhEt(g)", "rev-vdW-DF2": [2.81, 2.81, -11.5, -6.2, -2.5], "r²SCAN+rVV10": [3.26, 3.26, -16.3, -10.2, -5.9], "optB88-vdW": [2.56, 2.56, -8.8, -4.0, -0.6], "RPBE": [0.59, 0.59, 12.1, 13.1, 13.1], "log10_prefactor": 18.5}]}, "the_precursor_alone": {"gases_given_off_less_taken_up_per_nm2": {"H2(g)": 10, "Ru(CH2CHCHCH2)(PhEt)(g)": -2.0, "cyclo[C(CHCH2)CHCHCHCHCH](g)": 0.57, "CH2CHCHCH2(g)": 0.039, "PhEt(g)": 0.0081}, "left_on_each_nm2": {"CCHC(C)CHCCHC*": 0.42, "C2*": 0.13}, "doubt": "On a real face they may stay, or react in another way.", "one_of_its_routes": "Ru(CH2CHCHCH2)(PhEt)(g) → Ru(s) + cyclo[C(CHCH2)CHCHCHCHCH](g) + 2/3 CCHC(C)CHC* + 10/3 H2(g)", "steps": [{"step": "Ru(CH2CHCHCH2)(PhEt)(g) → Ru(CH2CHCHCH2)(PhEt)*", "values": "as above"}, {"step": "Ru(CH2CHCHCH2)(PhEt)* → Ru(cyclo[C(CHCH3)CHCHCHCHCH])(CH2CHCHCH2)* + H*", "rev-vdW-DF2": [-0.62, 0.59, 7.8, 8.6, 9.2], "r²SCAN+rVV10": [-0.71, 0.61, 7.6, 8.5, 9.1], "optB88-vdW": [-0.6, 0.69, 6.8, 7.8, 8.5], "RPBE": [-0.4, 0.88, 4.8, 6.1, 7.1], "bonds_at_the_saddle": "C–H 1.53 Å", "log10_prefactor": 13.8}, {"step": "Ru(cyclo[C(CHCH3)CHCHCHCHCH])(CH2CHCHCH2)* → Ru(CH2CHCHCH2)* + cyclo[C(CHCH3)CHCHCHCHCH]*", "note": "Its lowest proposed path only rose, with no saddle, so the barrier is a lower bound for that path.", "rev-vdW-DF2": [-0.36, 0.14, 11.5, 11.8, 11.9], "r²SCAN+rVV10": [-0.37, 0.11, 11.8, 12.0, 12.1], "optB88-vdW": [-0.39, 0.16, 11.3, 11.5, 11.7], "RPBE": [-0.47, 0.19, 11.0, 11.3, 11.5], "log10_prefactor": 13.0}, {"step": "cyclo[C(CHCH3)CHCHCHCHCH]* → cyclo[C(CHCH2)CHCHCHCHCH]* + H*", "values": "as above"}, {"step": "cyclo[C(CHCH2)CHCHCHCHCH]* → cyclo[C(CHCH2)CHCHCHCHCH](g)", "rev-vdW-DF2": [4.04, 4.04, -23.5, -16.0, -10.7], "r²SCAN+rVV10": [4.58, 4.58, -29.2, -20.6, -14.7], "optB88-vdW": [3.76, 3.76, -20.5, -13.4, -8.5], "RPBE": [1.72, 1.72, 1.2, 4.5, 6.7], "log10_prefactor": 19.6}, {"step": "Ru(CH2CHCHCH2)* → Ru(CH2CHCHCH)* + H*", "values": "as above"}, {"step": "Ru(CH2CHCHCH)* → Ru* + CH2CHCHCH*", "values": "as above"}, {"step": "CH2CHCHCH* → CH2CHCHC* + H*", "values": "as above"}, {"step": "CH2CHCHC* → CHCHCHC* + H*", "values": "as above"}, {"step": "CHCHCHC* → CCHCHC* + H*", "values": "as above"}, {"step": "CCHCHC* → 2 CHC*", "values": "as above"}, {"step": "CHC* → CH* + C*", "times": "2/3", "values": "as above"}, {"step": "2 CHC* → CHCCHC*", "times": "2/3", "rev-vdW-DF2": [0.27, 1.19, 0.2, 2.4, 4.0], "r²SCAN+rVV10": [0.38, 1.3, -1.1, 1.4, 3.1], "optB88-vdW": [0.16, 1.1, 1.1, 3.2, 4.6], "RPBE": [0.22, 1.21, -0.1, 2.2, 3.8], "bonds_at_the_saddle": "C–C 2.36 Å", "log10_prefactor": 12.8}, {"step": "CH* → C* + H*", "times": "2/3", "values": "as above"}, {"step": "CHCCHC* + C* → CCHCCHC*", "times": "2/3", "rev-vdW-DF2": [0.76, 1.24, -0.3, 2.0, 3.6], "r²SCAN+rVV10": [0.91, 1.33, -1.2, 1.2, 3.0], "optB88-vdW": [0.72, 1.28, -0.7, 1.7, 3.4], "RPBE": [0.72, 1.27, -0.7, 1.7, 3.4], "bonds_at_the_saddle": "C–C 1.89 Å", "log10_prefactor": 12.9}, {"step": "CCHCCHC* + C* → CCHC(C)CHC*", "times": "2/3", "rev-vdW-DF2": [0.12, 1.79, -5.9, -2.5, -0.2], "r²SCAN+rVV10": [0.23, 2.0, -8.1, -4.4, -1.8], "optB88-vdW": [0.04, 1.71, -5.0, -1.8, 0.4], "RPBE": [0.1, 1.76, -5.5, -2.2, 0.1], "bonds_at_the_saddle": "C–C 2.19 Å", "log10_prefactor": 13.2}, {"step": "2 H* → H2*, with no saddle by assumption", "times": "10/3", "values": "as above"}, {"step": "H2* → H2(g)", "times": "10/3", "values": "as above"}, {"step": "Ru* → Ru(s)", "values": "as above"}]}, "by_thermodynamics": {"about": "Each reactant's most favourable overall reaction by itself or with the film, whatever its rate, among the calculated solids and this network's gases, by rev-vdW-DF2's free energy at 300 °C.", "Ru(CH2CHCHCH2)(PhEt)": {"reaction": "Ru(CH2CHCHCH2)(PhEt)(g) → Ru(s) + 8 C(s) + 4 CH4(g)", "electronic energy, and free energy at 200, 300 and 400 °C with each gas at 1 bar, in eV": {"rev-vdW-DF2": [-5.2, -7.1, -7.46, -7.79], "r²SCAN+rVV10": [-5.33, -7.23, -7.58, -7.92], "optB88-vdW": [-5.32, -7.23, -7.58, -7.91], "RPBE": [-4.37, -6.28, -6.63, -6.97]}, "agreement": "The functionals agree on the sign at 300 °C, where they differ by up to 0.95 eV, or 13% of its mean size."}, "O2": {"reaction": "Ru(s) + O2(g) → RuO2(s)", "electronic energy, and free energy at 200, 300 and 400 °C with each gas at 1 bar, in eV": {"rev-vdW-DF2": [-3.52, -2.56, -2.37, -2.18], "r²SCAN+rVV10": [-3.73, -2.77, -2.58, -2.4], "optB88-vdW": [-3.79, -2.83, -2.64, -2.45], "RPBE": [-2.5, -1.54, -1.35, -1.16]}, "agreement": "The functionals agree on the sign at 300 °C, where they differ by up to 1.29 eV, or 58% of its mean size."}, "H2": "none"}, "decomposition_in_the_gas": {"method": "Single points in Gaussian bases in our DFT code, on PBE0-D3(BJ) structures, for the single steps that a search with the learned potential OrbMol-v2 found likeliest. Saddles have transition-state theory's rates, and bonds that break without one a ceiling, from rejoining at every collision. The rates are for 10 Pa of the vapour in 100 Pa of N2, and are forward ones alone, so less is lost where the products rejoin. Surfaces, chains and routes of several steps aren't counted, and can be far faster. Against 5 measured rates of silanes' and aluminium alkyls' eliminations at high pressure, the rates were off by a mean factor of 18.1 in ωB97M-V, 19.8 in PBE0-D3(BJ) and 86.0 in r²SCAN-D4. As free-energy barriers, in ωB97M-V, 8 differences between them of over 0.2 eV (0.68 on average) were 29% off, and 100% had the right sign. So ωB97M-V missed our pass mark (tenfold, with differences under 50% off and 85% right in sign). No transition metal's rate was checked, nor the slowing at low pressure. These rates aren't in the simulation.", "Ru(CH2CHCHCH2)(PhEt)": {"fastest_at_400_°C": "Ru(CH2CHCHCH2)(PhEt) → Ru(CH2CHCHCH2) + PhEt", "doubts": ["Some of these results are doubtful; see the notes after them."], "log10 of a ceiling on the calculated channels' forward rate per second at 200, 300 and 400 °C": {"ωB97M-V": [-13.3, -7.5, -3.5], "PBE0-D3(BJ)": [-13.3, -7.5, -3.5], "r²SCAN-D4": [-14.3, -8.4, -4.2], "ωB97M(2)": [-19.7, -12.8, -8.0], "CCSD(T)": [-17.3, -10.8, -6.2]}, "notes_on_the_results": {"doubts": ["ωB97M-V's energy of Ru(CH2CHCHCH2)(PhEt) → Ru(CH2CHCHCH2) + PhEt is 36 kJ/mol below CCSD(T)'s 345 (both electronic), so the main value is unsure.", "The energy of Ru(CH2CHCHCH2)(PhEt) → Ru(CH2CHCHCH2) + PhEt by ωB97M(2) lies 49 kJ/mol outside the other functionals' 309 to 318 (all electronic). Either side may be wrong."]}}, "O2": {"fastest_at_400_°C": "O2 → 2 O", "log10 of a ceiling on the calculated channels' forward rate per second at 200, 300 and 400 °C": {"ωB97M-V": [-48.3, -38.7, -32.0], "PBE0-D3(BJ)": [-49.1, -39.4, -32.5], "r²SCAN-D4": [-51.4, -41.2, -34.1], "ωB97M(2)": [-47.9, -38.4, -31.7], "CCSD(T)": [-45.8, -36.6, -30.2]}}, "H2": {"fastest_at_400_°C": "H2 → 2 H", "log10 of a ceiling on the calculated channels' forward rate per second at 200, 300 and 400 °C": {"ωB97M-V": [-39.8, -31.6, -25.8], "PBE0-D3(BJ)": [-38.0, -30.1, -24.5], "r²SCAN-D4": [-39.4, -31.3, -25.6], "ωB97M(2)": [-39.8, -31.6, -25.8], "CCSD(T)": [-40.2, -31.9, -26.1]}}}}, "simulated_growth": {"about": "Simulated every 25 °C. Growth is the metal's atoms a nm² in the last cycle, and counts from 0.15. It's unlimited, as in chemical vapour deposition, if it's over 30 or if a dose of the precursor by itself still deposits over a quarter as much after 200 to 1,900 s of it, on the shared steps, which lack any traps or routes that this cycle's add. That deposit may then still be changing, by tenfold or more. What one reactant deposits otherwise is named at about that share, and etching is a net loss of the metal. Such rates assume an endless supply of gas. Self-limited growth needn't be saturated, since the cycle may clear the residues that stop a reactant by itself. A window is where growth is self-limited, the metal's share of the deposit is within 9 at.% of the film's, the precursor doesn't go on depositing with its residues, and no foreign solid is named. One is named only if it's favoured at the end of every dose (in unlimited growth, of the precursor's), among the elements and the incomplete set of compounds, nearly all binary, that were calculated. The face also has to hold over one atom a nm² of each of its foreign elements, even if only in whole ligands, so a solid may be favoured within a window too. Of several, the one that gains most for each of its atoms is named, though another may be more stable. Where the cycles swing, and no solid passes that test in all of them, one that passes it in over half of them is named. All four functionals put every checked deposition from a halide, a carbonyl or RuO4 too far uphill, by about half of its enthalpy's mean size, so a lack of growth, or etching, may be false even where they agree.", "doubt": "As the precursor lands, a ligand already lets go of much of its hold on the metal, so its binding includes that, and its first barriers aren't those of the whole molecule. Whether a search finds such a form is partly chance, and can make similar precursors' binding differ by over 2 eV. The precursor's carbon has no sink in the model's main runs, so any that stays shuts the face, and limits the growth by assumption. A lack of deposition by the precursor alone, or a window's upper end, is therefore no sign that it's stable. Only bare C atoms and chains become graphite, so any other fragments can jam the face, and delay that by over 100 K. RuO3 leaves as fast as its vapour pressure in the model allows at 625 to 650 °C in r²SCAN+rVV10. That rate is an upper bound, and the pressure can be several powers of ten off, so any etching, onset or end of growth there is unsure. At 50 to 75 °C in rev-vdW-DF2; 75 and 125 to 175 °C in RPBE the cycles don't settle, but swing, and their mean is given. Such swings need the model's uniform layer, and may not be real. Near or below the simulated amounts of O*, DFT's layers rebuild the face or react, so their saturation is unsure, and a real face may go on reacting.", "rev-vdW-DF2": {"outcomes": {"50 °C": "no growth of Ru", "75 °C": "no growth of Ru, with solid C favoured", "100 °C": "no growth of Ru", "125 to 600 °C": "self-limited growth", "625 °C": "no growth of Ru", "650 °C": "etching"}, "°C": [100, 150, 200, 250, 300, 350], "Ru in a cycle": [0.14, 1.0, 1.4], "Ru from the precursor alone, with no sink for its carbon": [0.007, 0, 0, 0, 0, 0, 0], "Ru from the precursor alone, if its residues can form solids, and its carbon graphite, with no barrier": [0.007, 0, 0.027, 0.017, 0, 0.023], "where_the_layer_swings_from_cycle_to_cycle_so_that_the_last_ones'_mean_is_given": "50 to 75 °C", "C left in broken ligands by its first dose": [16, 16, 17, 17, 19, 19, 19], "at_100_°C_where_the_cycles_give_no_growth": {"left_on_each_nm2": {"O*": 5.3, "H*": 4.5, "C*": 0.56}, "most_limiting_step": "cyclo[C(CHC)CCCHCHCH]* → CCHCHCHC(C)CHC*, in the dose and purge of O2. Its barrier on the bare face is 1.23 eV. Made ten times faster both ways, it raises the growth a few cycles later from 0.14 to 0.6, the most of 37 tried that pile up no residue. Over the last 20 of 200 more cycles the mean growth is 0.59 with that haste, and 0.14 without."}}, "r²SCAN+rVV10": {"outcomes": {"50 °C": "self-limited growth", "75 to 125 °C": "no growth of Ru", "150 to 650 °C": "self-limited growth"}, "°C": [100, 150, 200, 250, 300, 350], "Ru in a cycle": [0.021, 0.42, 1.2, 1.6, 1.6], "Ru from the precursor alone, with no sink for its carbon": [0, 0, 0, 0, 0, 0, 0], "Ru from the precursor alone, if its residues can form solids, and its carbon graphite, with no barrier": [0, 0, 0, 0, 0, 0.016], "still_changing_in_the_last_cycle": "50 °C", "C left in broken ligands by its first dose": [17, 17, 17, 17, 18, 19, 19]}, "optB88-vdW": {"outcomes": {"50 to 600 °C": "self-limited growth", "625 to 650 °C": "etching"}, "°C": [100, 150, 200, 250, 300, 350], "Ru in a cycle": [1.3, 1.4, 3.1], "Ru from the precursor alone, with no sink for its carbon": [0.01, 0, 0.0076, 0, 0, 0, 0], "Ru from the precursor alone, if its residues can form solids, and its carbon graphite, with no barrier": [0.01, 0, 0.016, 0, 32], "where_the_layer_swings_from_cycle_to_cycle_so_that_the_last_ones'_mean_is_given": "175 °C", "C left in broken ligands by its first dose": [15, 16, 16, 16, 19, 20, 20]}, "RPBE": {"outcomes": {"50 °C": "no growth of Ru, with solid C favoured", "75 to 425 °C": "self-limited growth", "450 to 650 °C": "etching"}, "°C": [100, 150, 200, 250, 300, 350], "Ru in a cycle": [3.0], "Ru from the precursor alone, with no sink for its carbon": [0, 0, 0, 0, 0, 0], "Ru from the precursor alone, if its residues can form solids, and its carbon graphite, with no barrier": [0, 60], "where_the_layer_swings_from_cycle_to_cycle_so_that_the_last_ones'_mean_is_given": "75 and 125 to 175 °C", "C left in broken ligands by its first dose": [8.9], "at_50_°C_where_the_cycles_give_no_growth": {"most_limiting_step": "Ru(cyclo[C(CHCH3)CHCHCHCHCH])* → Ru* + cyclo[C(CHCH3)CHCHCHCHCH]*, in the dose and purge of Ru(CH2CHCHCH2)(PhEt). Its barrier on the bare face is 1.24 eV. Made ten times faster both ways, it raises the growth a few cycles later from 2.2e-07 to 1.1e-06, the most of 42 tried that pile up no residue. Over the last 20 of 200 more cycles the mean growth is 1.2e-06 with that haste, and 2.6e-07 without. It makes a bare adatom, which real growth may not need."}}, "rev-vdW-DF2, if every adsorbate crowds every other": {"50 to 175 °C": "no growth of Ru, with solid C favoured", "200 °C": "self-limited growth, with solid C favoured", "225 °C": "no growth of Ru, with solid C favoured", "250 to 625 °C": "self-limited growth", "650 °C": "etching"}}, "one_simulated_cycle": {"about": "Cycle 3 of rev-vdW-DF2's simulation at 275 °C, on each nm². Only the largest amounts are given.", "doses": [{"dose": "Ru(CH2CHCHCH2)(PhEt)", "gases_given_off_less_taken_up": {"H2(g)": 9.0, "Ru(CH2CHCHCH2)(PhEt)(g)": -1.6, "cyclo[C(CHCH2)CHCHCHCHCH](g)": 0.26, "CO(g)": 0.048, "CH2CHCHCH2(g)": 0.011}, "left_after_its_purge": {"O*": 3.2, "CCHC*": 2.9, "CCHC(C)CHC*": 1.4}}, {"dose": "O2", "gases_given_off_less_taken_up": {"O2(g)": -24, "CO2(g)": 17, "H2O(g)": 2.7, "H2(g)": 0.17, "CO(g)": 0.066}, "left_after_its_purge": {"O*": 13}}, {"dose": "H2", "gases_given_off_less_taken_up": {"H2(g)": -10, "H2O(g)": 10}, "left_after_its_purge": {"O*": 3.3}}]}, "simulated_window_up_to_400_°C": {"rev-vdW-DF2": "125 to 400 °C", "r²SCAN+rVV10": "50 and 150 to 400 °C", "optB88-vdW": "50 to 400 °C", "rev-vdW-DF2, if every adsorbate crowds every other": "250 to 400 °C", "what the precursor's own deposition leaves of each window if its carbon can also become graphite with no barrier": {"rev-vdW-DF2": "125 to 375 °C", "r²SCAN+rVV10": "50 and 150 to 400 °C", "optB88-vdW": "50 to 300 °C"}, "caveat": "Within rev-vdW-DF2's window, a long dose of the precursor by itself favours solid C. It might go on decomposing on that solid, which the model can't show, so a real window may end far lower.", "solids_within_a_cycle": "At 275 °C rev-vdW-DF2 favours solid C after Ru(CH2CHCHCH2)(PhEt), by 0.58 eV an atom; and RuO2 after O2, by 0.70 eV an atom. The model keeps such atoms on top, for another dose to remove, so a real film may be less pure, or that solid."}}